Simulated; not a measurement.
{"formula": "PtO2", "space_group": "Pnnm", "property": "point defect", "of": {"defect": "Sm on Pt's site"}, "method": {"name": "DD-RSH-CAM supercell at one k-point, with the atoms held where r²SCAN left them after a search in PBEsol, and corrected for its size, with the 4f electrons of Sm held in the core, as many as Sm³⁺ has", "program": "VASP 6.6.1, with our DFT code for the band gap and the permittivities, and pydefect 0.10.1 for the correction", "known_error": "This sort of defect wasn't checked systematically, but donors' levels deeper than 0.1 eV were 0.4 eV from measured ones on average, and anion vacancies' 0.2 eV; any level at which the 4f shell of Sm gains or loses an electron is missing, and so is any charge that needs one."}, "notes": ["Charges from +1 to −1 were calculated, in a supercell of 78 atoms whose images lie 9.6 Å apart. There, at one mean-value k-point, away from Γ, VASP relaxed six defect structures with PBEsol, and then, with r²SCAN, the best at each charge that the defect held. A relaxation stops, often at its first step in the second functional, once it is predicted to gain under 4 meV more in the first or 8 meV in the second, and that gain is counted. One that runs out of steps may have up to 50 meV left. The size correction (after Kumagai and Oba) uses a static permittivity of 14.7 to 15.2 by axis.", "Only the nearest neighbours are listed, so longer bonds may be left out.", "The remaining notes are on the crystal's structure and ground state.", "The measured crystal that matches it was made under high pressure, and may be only metastable at normal pressure."], "caution": "Some of these results are doubtful; see the notes after them.", "structure": {"cell": {"a": 4.53, "b": 4.51, "c": 3.147}, "sites": [["Pt", "2a", 0, 0, 0], ["O", "4g", 0.2621, 0.3578, 0]], "relaxed_in": "r²SCAN", "starting_structure": "a measured one from the Crystallography Open Database"}, "values": {"host_band_gap_eV": 2.02, "stable_charges": [0, -1], "transition_levels": [{"charges": "0/-1", "above_valence_band_eV": null, "below_conduction_band_eV": null}]}, "ground_state": {"method": "r²SCAN", "program": "our DFT code", "energy_above_hull_meV_per_atom": 0, "magnetic_order": "none"}, "notes_on_the_results": {"notes": ["VASP then ran DD-RSH-CAM on two of the defect's structures and on the perfect cell, with the atoms held. Those are the states that were stable in r²SCAN or might become so, and the hybrid hasn't tested any other charge. The valence-band top is the perfect cell's highest level, moved by r²SCAN's step from its k-point to the true top, and the gap of 2.0 eV is DD-RSH-CAM's by our DFT code. These values leave out spin–orbit coupling, which hardly changes the ground state's gap. DD-RSH-CAM's share of exact exchange falls from 100% at short range to 7% at long range, which is the inverse of the crystal's electronic permittivity, and is half way between at 0.3 Å. Where a band edge is made of d levels whose shell isn't full, DD-RSH-CAM's gap can be far too wide: by 1 to 3 eV in the monoxides from MnO to NiO (Liu et al., 2020, J. Phys.: Condens. Matter 32, 015502). In our tests it is 0.7 eV too wide in TiO₂, whose shell is empty, and in LiCoO₂, whose cobalt has no moment, it is 6.5 eV where HSE06 gives 4.2.", "A carrier that is widely spread in r²SCAN isn't shown to be localised in the hybrid. In so small a cell its exchange with itself and the size correction then make its level too deep, so that isn't settled. In our tests such acceptors came out 0.15 to 0.35 eV deeper than measured.", "As the Fermi level rises through the gap, the defect's charge goes from 0 to −1. (0/−1) isn't settled, and came out 0.40 eV above the valence-band top and 1.62 eV below the conduction-band bottom. No positive state was found to be stable in the gap.", "Counting from the valence-band top, the study from r²SCAN's energies, in HSE06's gap of 2.0 eV, has (0/−1) at 0.10 eV. That puts (0/−1) 1.94 eV below HSE06's conduction-band bottom.", "At a charge of −1, it has 6 O at 2.21 Å, where Pt had 6 O at 2.01 Å. At a charge of 0, with one unpaired electron and 56% of the atoms' spin on four O and one Pt, it has 6 O at 2.19 to 2.23 Å, where Pt had 6 O at 2.01 Å.", "The 4f electrons of Sm are held in the core, so any band edge, level or trapping that they would bring is left out. This method has missed carriers that trap themselves on low-spin Co in its oxides, so it may miss one on Pt here, and a level near a band edge may in truth be deeper.", "The remaining notes are on the crystal's structure and ground state.", "In our tests on compounds of Rh, Ir, Pd, Pt or Au with oxygen or a halogen, so narrow a gap in r²SCAN was typically 45 to 65% narrower than HSE06's, which may itself be too wide."]}, "run_times": {"this_property": ["Our DFT code, r²SCAN DFPT permittivity and Born charges with their ground state (6 atoms, 350 k-points, further k-points of its own for the field's response): 16 s on 16 vCPUs (AMD EPYC).", "Our DFT code, RPA@r²SCAN dielectric matrix at one q-point with its ground state (6 atoms, 8 k-points, 577 empty bands, 150 eV screening cutoff): 11 s on 4 vCPUs (AMD EPYC).", "Our DFT code, DD-RSH-CAM single point (6 atoms, 250 k-points): 21 s on 16 vCPUs (AMD EPYC).", "Our DFT code, DD-RSH-CAM's screened stand-in single point with band energies (6 atoms, 250 k-points, bands at 10 k-points): 75 s on 16 vCPUs (AMD EPYC).", "Our DFT code, r²SCAN single point (6 atoms, 175 k-points): 6 s on 4 vCPUs (AMD EPYC).", "Our DFT code, HSE06 single point with band energies (6 atoms, 250 k-points, bands at 10 k-points): 53 s on 16 vCPUs (AMD EPYC).", "Our DFT code, r²SCAN single point with band energies (6 atoms, 441 k-points, bands at 4 k-points): 6 s on 4 vCPUs (AMD EPYC).", "Our DFT code, r²SCAN DFPT Γ-point phonons, permittivity and Born charges with their ground state (6 atoms, 350 k-points, further k-points of its own for the field's response): 16 s on 16 vCPUs (AMD EPYC).", "pydefect, finite-size charge corrections, 6 runs: 2 to 3 s each on 4 vCPUs, summing to 14 s.", "Its runs, timed or not, include those on the perfect crystal, and the semilocal search for the defect's structures."]}}